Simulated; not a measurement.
{"material": "amorphous SiO₂/largely crystalline HfO₂ with an oxide layer of 75% Yb and 25% Mg", "family": "dipole layers between amorphous silica and largely crystalline hafnia", "design": {"dopant": "Mg", "codopant": "Yb", "share": 75}, "added_cations_1e14_per_cm2": {"Mg": 1.81, "Yb": 5.44}, "method": "Learned potentials made this structure. NEP89 quenched the two films, and PET-MAD relaxed them, and then, with every mass set to 25 u, melted the middle of the stack at 5000 K, held it at 3200 K for 4.5 ps, cooled it to 1400 K in 9 ps and then to 100 K, and relaxed it. r²SCAN in VASP at 420 eV (PAW, Γ point, dipole correction) then relaxed it for up to 12 steps, towards 0.12 eV/Å. Atoms tagged 0 stayed where the potentials put them, and those tagged 2 moved as one body. A threshold shift is the vacuum step of a blank, which is the same stack with a layer of HfO₂, less this stack's. The learned potential is poor for open 4f shells, so it melted Lu in place of Yb, and only the DFT relaxation tells the two apart. There Yb is trivalent, with its 4f electrons held in the core, so their levels are left out of the gap. Our DFT code has no PAW file of Eu, Gd or Yb with 4f in the core, so VASP calculated these cells. The undoped ones are our DFT code's.", "check_against_measurements": "This method missed its check: for six elements, differences between mean shifts were 0.32 V off, where 0.25 was allowed and predicting no change gives 0.44. That supports a large change's direction, and not its size. The other quantities are unchecked. No measured shift was compared for Yb.", "limits": "There is no silicon channel, gate metal or fixed charge, and the layer was put at the interface by hand. The potentials have no explicit long-range electrostatics. PET-MAD's energies favour large dipoles more than r²SCAN's do, so it probably exaggerates differences between layers. The slab's free faces can set its gap. The melt's height is fixed by an assumed volume for each oxide, which the added thickness mostly repeats.", "note": "This is one small glass. Its step scatters from glass to glass by 0.6 to 1.2 V, depending on the layer, so only the mean of many is a prediction. A state's shares are of its weight inside VASP's PAW spheres, and another division would give other shares.", "zero_of_the_shifts": "The blank only adds HfO₂ to HfO₂, which should shift nothing, yet its vacuum step lies 0.26 ± 0.05 V from that of the stack with no layer, for an unknown cause. So the zero of these shifts is unsure by about that much, and those from the blank were mostly more negative than the measured ones.", "threshold_shift_of_all_cells_V": {"mean": -0.277, "standard_error": 0.067, "cells": 126, "mean_from_the_stack_with_no_layer": -0.003}, "r2SCAN": {"vacuum_step_hafnia_less_silica_eV": -1.73, "slab_gap_eV": 4.112, "highest_filled_state_shares": {"Si": 0.01, "O": 0.94, "Hf": 0.01, "Yb": 0.04, "Mg": 0.0}, "lowest_empty_state_shares": {"Si": 0.0, "O": 0.14, "Hf": 0.86, "Yb": 0.0, "Mg": 0.0}, "threshold_shift_V": 0.187, "largest_force_left_eV_per_angstrom": 0.117, "dopants": {"Mg": {"effective_coordination_number": 4.44, "oxygen_bond_angstrom": 2.061, "share_of_its_oxygens_on_Si": 0.22, "share_of_its_oxygens_on_Hf": 0.78}, "Yb": {"effective_coordination_number": 5.47, "oxygen_bond_angstrom": 2.191, "share_of_its_oxygens_on_Si": 0.38, "share_of_its_oxygens_on_Hf": 0.69}}, "Si_O_Si_bridges": 42, "oxygens_on_one_Si": 12, "O_O_bonds": 0}, "structure_from_the_learned_potentials": {"cell_angstrom": [10.5, 10.5, 29.0], "elements": "Si O Si Si Si O O O O Si O O Si O O O O O Si O O Si O O Si Si O Si O Si O O O O Si O O Si O Si O O O Si Si O Si Si Si O Si O O O Si O O O O O O O O Si O O O O O Si O O Hf O Hf O O O O O O Hf O O O Hf Hf O Hf O O Hf Hf Hf O O Hf O Hf O O Hf Hf Hf O Hf O O O Hf O O Hf Hf Hf O O O O O O Hf O O Hf O O O O O O O O O O Hf O O Hf Hf O O O O O Yb Yb O O Yb Yb O O Yb O Mg Yb Mg O O O O O", "tags": "0000100111000100000111001101100111011011100001101100001110011011110010002212121222122121222221112111211221222211221221211221112222211111121111111111111111111111111", "positions_angstrom": [[8.664, 9.329, 6.413], [10.185, 8.838, 6.352], [7.684, 6.596, 6.266], [7.259, 2.282, 8.692], [4.792, 9.061, 13.655], [2.057, 10.131, 6.334], [5.978, 1.662, 7.898], [9.82, 5.34, 12.431], [5.03, 5.515, 13.403], [2.709, 2.32, 9.288], [9.453, 3.037, 5.419], [3.985, 9.291, 7.81], [4.941, 5.082, 6.439], [10.138, 10.361, 9.768], [10.035, 4.465, 7.668], [1.264, 8.725, 8.398], [8.048, 9.364, 7.933], [1.68, 3.224, 8.466], [7.469, 8.053, 8.733], [1.659, 6.14, 12.069], [3.547, 7.426, 9.925], [6.024, 7.255, 16.048], [6.226, 5.941, 5.923], [8.746, 0.332, 5.803], [5.208, 4.301, 9.366], [5.53, 4.375, 12.336], [8.416, 2.32, 7.577], [9.049, 0.612, 10.729], [4.061, 3.172, 9.537], [5.539, 1.998, 6.353], [4.389, 0.881, 6.082], [8.238, 7.58, 12.749], [10.047, 7.781, 10.2], [7.877, 1.398, 9.917], [3.386, 0.126, 7.124], [2.044, 1.721, 10.632], [0.489, 4.785, 10.122], [2.026, 5.938, 6.287], [8.36, 10.123, 11.823], [3.222, 8.537, 11.114], [6.719, 3.698, 9.22], [6.88, 1.986, 5.43], [7.811, 8.13, 5.665], [4.512, 8.522, 9.111], [0.859, 4.606, 8.582], [9.969, 1.619, 11.598], [1.044, 1.852, 11.903], [1.22, 8.806, 6.776], [0.73, 4.881, 11.734], [5.276, 4.967, 10.852], [9.922, 4.499, 6.04], [8.8, 5.603, 5.644], [1.813, 5.718, 7.888], [5.887, 7.891, 8.592], [7.498, 8.736, 11.903], [1.118, 3.417, 12.317], [6.097, 9.112, 12.688], [4.932, 5.23, 8.043], [3.539, 5.602, 5.821], [1.638, 9.001, 11.034], [1.643, 0.941, 13.106], [0.9, 5.006, 5.523], [4.34, 9.56, 10.419], [0.487, 8.969, 9.77], [7.454, 8.246, 10.352], [0.642, 7.209, 17.791], [4.967, 3.49, 6.129], [1.839, 7.519, 6.034], [2.567, 4.075, 14.247], [8.409, 1.913, 6.006], [7.998, 6.759, 7.881], [3.024, 1.074, 8.367], [6.303, 5.408, 22.055], [7.415, 3.658, 21.764], [10.318, 7.836, 15.797], [10.136, 0.155, 21.567], [0.16, 8.599, 13.982], [7.745, 1.909, 23.578], [4.07, 10.394, 14.205], [4.936, 1.905, 23.53], [10.135, 3.651, 21.562], [3.639, 0.155, 23.153], [3.244, 7.561, 18.627], [2.166, 0.154, 21.761], [7.416, 0.16, 21.765], [6.566, 2.841, 14.436], [1.051, 1.905, 22.044], [0.663, 5.518, 19.884], [1.053, 8.905, 22.046], [2.494, 8.906, 23.576], [2.494, 1.908, 23.57], [8.891, 3.655, 23.151], [1.053, 5.404, 22.045], [7.312, 1.926, 17.645], [8.887, 8.805, 16.816], [1.712, 8.746, 15.941], [6.304, 8.909, 22.053], [1.154, 3.908, 17.864], [7.519, 9.253, 18.178], [6.178, 3.66, 17.776], [4.887, 0.158, 21.57], [9.925, 7.202, 19.463], [7.598, 5.025, 17.214], [8.89, 0.157, 23.153], [7.747, 5.406, 23.581], [1.982, 9.006, 17.882], [10.188, 1.906, 23.523], [4.937, 5.406, 23.529], [2.165, 7.155, 21.763], [6.3, 1.908, 22.054], [4.87, 3.22, 15.378], [6.179, 5.492, 19.897], [3.639, 7.154, 23.155], [3.637, 3.655, 23.153], [10.146, 0.08, 19.505], [10.134, 7.154, 21.563], [4.937, 8.905, 23.526], [7.517, 6.812, 15.638], [2.494, 5.405, 23.575], [0.888, 8.877, 19.857], [6.252, 1.998, 19.888], [8.893, 7.155, 23.154], [7.747, 8.911, 23.58], [10.091, 5.884, 15.3], [5.061, 3.677, 19.474], [3.712, 2.317, 19.07], [4.886, 7.156, 21.57], [10.189, 5.403, 23.52], [4.886, 3.655, 21.571], [2.166, 3.657, 21.758], [10.189, 8.9, 23.522], [2.528, 5.586, 16.357], [8.789, 8.876, 19.699], [5.963, 8.864, 19.88], [3.271, 10.429, 18.071], [5.031, 7.085, 19.404], [7.109, 4.135, 12.798], [7.415, 7.159, 21.77], [2.083, 5.681, 18.325], [4.043, 5.034, 15.062], [5.151, 8.061, 14.936], [0.625, 1.864, 19.837], [7.711, 4.188, 15.354], [8.538, 0.644, 18.539], [6.181, 0.221, 17.782], [3.246, 2.009, 14.197], [8.282, 5.7, 13.835], [0.669, 0.061, 17.824], [1.929, 2.136, 15.865], [10.481, 7.452, 12.212], [1.029, 4.162, 15.672], [3.521, 8.42, 12.735], [5.395, 5.806, 16.465], [4.814, 0.389, 19.386], [8.517, 6.284, 18.459], [1.866, 9.644, 14.104], [1.997, 1.791, 17.928], [10.252, 3.663, 19.384], [6.035, 7.896, 17.565], [8.742, 3.497, 17.959], [3.728, 5.226, 19.313], [7.319, 1.556, 15.688], [5.002, 2.88, 12.805]]}, "structure_after_r2SCAN": {"cell_angstrom": [10.5, 10.5, 29.0], "elements": "Si O Si Si Si O O O O Si O O Si O O O O O Si O O Si O O Si Si O Si O Si O O O O Si O O Si O Si O O O Si Si O Si Si Si O Si O O O Si O O O O O O O O Si O O O O O Si O O Hf O Hf O O O O O O Hf O O O Hf Hf O Hf O O Hf Hf Hf O O Hf O Hf O O Hf Hf Hf O Hf O O O Hf O O Hf Hf Hf O O O O O O Hf O O Hf O O O O O O O O O O Hf O O Hf Hf O O O O O Yb Yb O O Yb Yb O O Yb O Mg Yb Mg O O O O O", "tags": "0000100111000100000111001101100111011011100001101100001110011011110010002212121222122121222221112111211221222211221221211221112222211111121111111111111111111111111", "positions_angstrom": [[8.664, 9.329, 6.413], [10.185, 8.838, 6.352], [7.684, 6.596, 6.266], [7.259, 2.282, 8.692], [4.908, 9.347, 13.53], [2.057, 10.131, 6.334], [5.978, 1.662, 7.898], [9.976, 5.555, 12.459], [5.504, 5.793, 13.378], [2.758, 2.354, 9.267], [9.453, 3.037, 5.419], [3.985, 9.291, 7.81], [4.941, 5.082, 6.439], [10.254, 10.54, 9.681], [10.035, 4.465, 7.668], [1.264, 8.725, 8.398], [8.048, 9.364, 7.933], [1.68, 3.224, 8.466], [7.469, 8.053, 8.733], [1.772, 6.366, 11.941], [3.546, 7.458, 9.949], [6.245, 7.703, 15.964], [6.226, 5.941, 5.923], [8.746, 0.332, 5.803], [5.246, 4.344, 9.366], [5.811, 4.599, 12.274], [8.416, 2.32, 7.577], [9.178, 0.768, 10.673], [4.099, 3.217, 9.541], [5.539, 1.998, 6.353], [4.389, 0.881, 6.082], [8.378, 7.819, 12.732], [10.049, 7.978, 10.263], [7.92, 1.465, 9.927], [3.386, 0.126, 7.124], [2.14, 1.834, 10.657], [0.512, 4.864, 10.114], [2.026, 5.938, 6.287], [8.542, 10.24, 11.748], [3.252, 8.612, 11.108], [6.739, 3.71, 9.204], [6.88, 1.986, 5.43], [7.811, 8.13, 5.665], [4.512, 8.522, 9.111], [0.859, 4.606, 8.582], [10.078, 1.81, 11.531], [1.135, 2.072, 11.898], [1.22, 8.806, 6.776], [0.837, 5.092, 11.688], [5.386, 5.107, 10.802], [9.922, 4.499, 6.04], [8.8, 5.603, 5.644], [1.813, 5.718, 7.888], [5.887, 7.891, 8.592], [7.611, 8.91, 11.834], [1.259, 3.641, 12.315], [6.208, 9.346, 12.566], [4.932, 5.23, 8.043], [3.539, 5.602, 5.821], [1.696, 9.152, 11.006], [1.759, 1.255, 13.137], [0.9, 5.006, 5.523], [4.378, 9.602, 10.381], [0.527, 9.103, 9.756], [7.463, 8.318, 10.337], [0.93, 7.742, 17.625], [4.967, 3.49, 6.129], [1.839, 7.519, 6.034], [2.922, 4.56, 14.068], [8.409, 1.913, 6.006], [7.998, 6.759, 7.881], [3.024, 1.074, 8.367], [6.625, 5.992, 21.852], [7.737, 4.242, 21.561], [10.536, 8.304, 15.687], [10.458, 0.739, 21.364], [0.367, 8.994, 13.87], [8.067, 2.493, 23.375], [4.211, 10.719, 14.012], [5.258, 2.489, 23.327], [10.457, 4.235, 21.36], [3.961, 0.739, 22.95], [3.526, 8.118, 18.442], [2.489, 0.738, 21.558], [7.738, 0.744, 21.562], [6.798, 3.187, 14.421], [1.373, 2.489, 21.841], [1.008, 6.097, 19.71], [1.375, 9.489, 21.843], [2.817, 9.49, 23.373], [2.816, 2.492, 23.367], [9.213, 4.239, 22.948], [1.375, 5.988, 21.842], [7.605, 2.466, 17.557], [9.119, 9.304, 16.668], [1.937, 9.216, 15.804], [6.626, 9.493, 21.85], [1.428, 4.479, 17.667], [7.799, 9.816, 18.04], [6.438, 4.154, 17.651], [5.209, 0.742, 21.368], [10.234, 7.757, 19.289], [7.829, 5.547, 17.155], [9.212, 0.741, 22.95], [8.069, 5.99, 23.378], [2.263, 9.562, 17.707], [10.511, 2.49, 23.32], [5.259, 5.99, 23.326], [2.487, 7.739, 21.56], [6.623, 2.492, 21.851], [5.083, 3.572, 15.342], [6.475, 6.054, 19.682], [3.961, 7.738, 22.952], [3.959, 4.239, 22.951], [10.455, 0.636, 19.32], [10.456, 7.738, 21.36], [5.259, 9.489, 23.323], [7.728, 7.216, 15.561], [2.816, 5.989, 23.372], [1.217, 9.453, 19.672], [6.54, 2.558, 19.717], [9.215, 7.739, 22.951], [8.069, 9.495, 23.377], [10.303, 6.37, 15.158], [5.312, 4.23, 19.3], [3.985, 2.863, 18.916], [5.208, 7.74, 21.367], [10.511, 5.987, 23.317], [5.208, 4.239, 21.368], [2.488, 4.241, 21.555], [10.511, 9.484, 23.319], [2.829, 6.083, 16.165], [9.123, 9.428, 19.508], [6.269, 9.424, 19.704], [3.549, 10.986, 17.864], [5.309, 7.639, 19.208], [7.393, 4.308, 12.694], [7.737, 7.743, 21.567], [2.378, 6.24, 18.12], [4.379, 5.414, 14.995], [5.303, 8.399, 14.841], [0.939, 2.428, 19.647], [7.841, 4.6, 15.331], [8.822, 1.175, 18.407], [6.462, 0.77, 17.634], [3.433, 2.428, 14.035], [8.409, 5.985, 13.784], [0.95, 0.613, 17.637], [2.149, 2.69, 15.692], [10.613, 7.692, 12.243], [1.313, 4.69, 15.452], [3.614, 8.608, 12.721], [5.616, 6.283, 16.482], [5.083, 0.945, 19.195], [8.848, 6.788, 18.346], [2.079, 10.004, 13.989], [2.272, 2.346, 17.749], [10.562, 4.243, 19.196], [6.317, 8.446, 17.422], [9.001, 4.033, 17.853], [4.02, 5.79, 19.111], [7.673, 1.981, 15.622], [5.213, 3.158, 12.789]]}, "run_times": ["melt and quench of 2 cells with the learned potential PET-MAD, 64 runs (163 atoms): 2,110 to 5,695 s each on 4 vCPUs (AMD EPYC, Intel Xeon).", "r²SCAN relaxation in VASP, 128 runs (163 atoms): 940 to 15,876 s each on 16 vCPUs (AMD EPYC, Intel Xeon).", "HSE06 single point in VASP, 4 runs (163 atoms): 1,570 to 2,206 s each on 16 vCPUs (AMD EPYC)."]}